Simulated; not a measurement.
{"formula": "CuSi2P3", "space_group": "Cc", "property": "point defect", "of": {"defect": "Si on P's site", "site": ["P", "4a", 0.1245, 0.2526, 0.8769]}, "method": {"name": "HSE06 supercell at one k-point, with the atoms held where r²SCAN left them after a search in PBEsol, and corrected for its size", "program": "VASP 6.6.1, with our DFT code for the band gap and the permittivities, and pydefect 0.10.1 for the correction", "known_error": "This sort of defect wasn't checked systematically, but donors' levels deeper than 0.1 eV were 0.3 eV from measured ones on average, and anion vacancies' 0.5 eV."}, "notes": ["Only the nearest neighbours are listed, so longer bonds may be left out."], "caution": "Some of these results are doubtful; see the notes after them.", "values": {"host_band_gap_eV": 0.98, "stable_charges": [0, -1], "transition_levels": [{"charges": "0/-1", "above_valence_band_eV": null, "below_conduction_band_eV": null}]}, "structure": {"cell": {"a": 6.383, "b": 11.104, "c": 6.389, "beta": 109.06}, "sites": [["Cu", "4a", 0, 0.0859, 0], ["Si", "4a", 0.0054, 0.249, 0.497], ["Si", "4a", 0.4834, 0.0824, 0.4958], ["P", "4a", 0.1176, 0.0832, 0.3729], ["P", "4a", 0.1245, 0.2526, 0.8769], ["P", "4a", 0.1267, 0.4183, 0.374]], "relaxed_in": "r²SCAN", "starting_structure": "a calculated one from the Alexandria database"}, "ground_state": {"method": "r²SCAN", "program": "our DFT code", "energy_above_hull_meV_per_atom": 0, "magnetic_order": "none"}, "notes_on_the_results": {"notes": ["Charges from +1 to −1 were calculated, in a supercell of 48 atoms whose images lie 9.8 Å apart. There, at one mean-value k-point, away from Γ, VASP relaxed ten defect structures with PBEsol, and then, with r²SCAN, the best at each charge that the defect held. A relaxation stops, often at its first step in the second functional, once it is predicted to gain under 4 meV more in the first or 8 meV in the second, and that gain is counted. One that runs out of steps may have up to 50 meV left. The size correction (after Kumagai and Oba) uses a static permittivity of 12.4 to 13.1 by axis, from our DFT code's perturbation theory with r²SCAN. That functional gives this crystal a direct gap of only 0.52 eV, so the permittivity is a rough one, from a coarse k-mesh that avoids the points of high symmetry. Of three sites it is on the one that is lowest at a charge of −1, by 0.08 and 0.59 eV in PBEsol. Its other charges were started only there, and on another site its levels may differ.", "VASP then ran HSE06 on two of the defect's structures and on the perfect cell, with the atoms held. Those are the states that were stable in r²SCAN or might become so, and the hybrid hasn't tested any other charge. The valence-band top is the perfect cell's highest level, moved by r²SCAN's step from its k-point to the true top, and the gap of 1.0 eV is HSE06's by our DFT code.", "A carrier is widely spread in the hybrid. In so small a cell its exchange with itself and the size correction then make its level too deep, so that isn't settled. In our tests such acceptors came out 0.15 to 0.35 eV deeper than measured.", "As the Fermi level rises through the gap, the defect's charge goes from 0 to −1. (0/−1) isn't settled, and came out 0.32 eV above the valence-band top and 0.66 eV below the conduction-band bottom. No positive state was found to be stable in the gap.", "Counting from the valence-band top, the study from r²SCAN's energies, in the same gap, has (0/−1) shallow, about 0.046 eV from the valence-band top by a hydrogen-like model.", "At a charge of −1, it has 1 Cu at 2.26 Å and 3 Si at 2.31 Å, where P had 1 Cu at 2.26 Å and 3 Si at 2.29 Å. At a charge of 0, with one unpaired electron, it has 1 Cu at 2.26 Å and 3 Si at 2.30 to 2.33 Å, where P had 1 Cu at 2.26 Å and 3 Si at 2.29 Å.", "At a charge of 0 a carrier has a wide orbital, which in so small a cell gains up to 0.15 eV too much by exchange with itself, so it may be bound that much less.", "The remaining notes are on the crystal's structure and ground state.", "At its size, the gap in r²SCAN is typically 20 to 40% too narrow, by our tests, and can be under half the real one."]}, "run_times": {"this_property": ["Our DFT code, r²SCAN single point (12 atoms, 36 k-points): 8 s on 4 vCPUs (AMD EPYC).", "Our DFT code, HSE06 single point with band energies (12 atoms, 80 k-points, bands at 4 k-points): 1.9 min on 16 vCPUs (AMD EPYC).", "Our DFT code, r²SCAN single point with band energies (12 atoms, 100 k-points, bands at 4 k-points): 13 s on 4 vCPUs (AMD EPYC).", "Our DFT code, r²SCAN DFPT permittivity and Born charges with their ground state (12 atoms, 36 k-points): 66 s on 16 vCPUs (AMD EPYC).", "Our DFT code, r²SCAN DFPT Γ-point phonons with their ground state (12 atoms, 36 k-points): 7.7 min on 16 vCPUs (AMD EPYC).", "pydefect, finite-size charge corrections, 10 runs: 2 to 3 s each on 4 vCPUs (AMD EPYC), summing to 22 s.", "Its runs, timed or not, include those on the perfect crystal, and the semilocal search for the defect's structures."]}}